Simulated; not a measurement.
{"material": "amorphous SiO₂/largely crystalline HfO₂ with an oxide layer of 50% Ba and 50% Nd", "family": "dipole layers between amorphous silica and largely crystalline hafnia", "design": {"dopant": "Ba", "codopant": "Nd", "share": 50}, "added_cations_1e14_per_cm2": {"Ba": 3.63, "Nd": 3.63}, "method": "Learned potentials made this structure. NEP89 quenched the two films, and PET-MAD relaxed them, and then, with every mass set to 25 u, melted the middle of the stack at 5000 K, held it at 3200 K for 4.5 ps, cooled it to 1400 K in 9 ps and then to 100 K, and relaxed it. r²SCAN in our DFT code at 500 eV (PAW, Γ point, dipole correction) then relaxed it for up to 12 steps, towards 0.12 eV/Å. Atoms tagged 0 stayed where the potentials put them, and those tagged 2 moved as one body. The undoped stacks' and crystalline oxides' values were calculated beforehand in our DFT code, with the same PAW files. A threshold shift is the vacuum step of a blank, which is the same stack with a layer of HfO₂, less this stack's. The learned potential is poor for open 4f shells, so it melted La in place of Nd, and only the DFT relaxation tells the two apart. There Nd is trivalent, with its 4f electrons held in the core, so their levels are left out of the gap.", "check_against_measurements": "This method missed its check: for six elements, differences between mean shifts were 0.32 V off, where 0.25 was allowed and predicting no change gives 0.44. That supports a large change's direction, and not its size. The other quantities are unchecked. No measured shift was compared for Ba. No measured shift was compared for Nd.", "limits": "There is no silicon channel, gate metal or fixed charge, and the layer was put at the interface by hand. The potentials have no explicit long-range electrostatics. PET-MAD's energies favour large dipoles more than r²SCAN's do, so it probably exaggerates differences between layers. The slab's free faces can set its gap. The melt's height is fixed by an assumed volume for each oxide, which the added thickness mostly repeats.", "note": "This is one small glass. Its step scatters from glass to glass by 0.6 to 1.2 V, depending on the layer, so only the mean of many is a prediction. A state's shares are as our DFT code divides it among the atoms, and another division would give other shares.", "caution": "Some of these results are doubtful; see the notes after them.", "zero_of_the_shifts": "The blank only adds HfO₂ to HfO₂, which should shift nothing, yet its vacuum step lies 0.26 ± 0.05 V from that of the stack with no layer, for an unknown cause. So the zero of these shifts is unsure by about that much, and those from the blank were mostly more negative than the measured ones.", "threshold_shift_of_all_cells_V": {"mean": -1.04, "standard_error": 0.076, "cells": 128, "mean_from_the_stack_with_no_layer": -0.775}, "r2SCAN": {"vacuum_step_hafnia_less_silica_eV": 0.296, "slab_gap_eV": 4.072, "highest_filled_state_shares": {"Si": 0.06, "O": 0.94, "Hf": 0.0, "Ba": 0.0, "Nd": 0.0}, "lowest_empty_state_shares": {"Si": 0.16, "O": 0.69, "Hf": 0.02, "Ba": 0.08, "Nd": 0.04}, "threshold_shift_V": -1.836, "largest_force_left_eV_per_angstrom": 0.119, "dopants": {"Ba": {"effective_coordination_number": 5.18, "oxygen_bond_angstrom": 2.671, "share_of_its_oxygens_on_Si": 0.58, "share_of_its_oxygens_on_Hf": 0.5}, "Nd": {"effective_coordination_number": 6.06, "oxygen_bond_angstrom": 2.43, "share_of_its_oxygens_on_Si": 0.4, "share_of_its_oxygens_on_Hf": 0.7}}, "Si_O_Si_bridges": 43, "oxygens_on_one_Si": 10, "O_O_bonds": 0}, "structure_from_the_learned_potentials": {"cell_angstrom": [10.5, 10.5, 30.0], "elements": "Si O Si O O O O Si Si Si O Si Si O O O O O Si O O O Si Si O O Si O O Si Si O Si O O O O O Si O O Si O O O O O Si Si O O O O Si Si O O O O O O Si Si O O O O Si O Si O O O Hf Hf O Hf Hf O Hf Hf O O O O O O O O O Hf Hf Hf O O O O O O O Hf Hf Hf Hf O O O O Hf O O O Hf O O Hf O O O O O Hf O O O O O Hf O O O O Hf O Hf Hf Hf Hf O O O O O Hf Ba O Nd O O O O Ba O O Ba Nd Nd O Ba Nd O O", "tags": "111110010000110110011101010101100001001110000101001011000001110010111011222111211211211111222111121211121212111112122212112122121112111112111221111111111111111111", "positions_angstrom": [[6.43, 6.826, 9.837], [9.747, 0.289, 10.199], [2.053, 4.96, 11.916], [3.309, 1.177, 12.286], [7.241, 0.268, 10.097], [4.228, 0.771, 6.207], [3.615, 0.023, 8.561], [0.028, 5.063, 9.79], [8.544, 1.323, 6.323], [1.654, 8.799, 6.827], [7.317, 7.693, 6.304], [6.32, 3.353, 6.359], [6.922, 5.566, 12.736], [7.018, 2.974, 10.283], [10.498, 6.438, 8.748], [6.868, 6.04, 11.182], [9.122, 4.638, 10.251], [3.289, 8.769, 6.658], [4.272, 9.977, 7.176], [6.902, 8.324, 10.161], [8.548, 1.824, 12.169], [7.162, 0.629, 17.596], [1.027, 1.058, 6.038], [5.706, 2.992, 9.359], [3.034, 5.487, 8.224], [4.65, 1.964, 10.073], [7.544, 6.204, 6.947], [8.164, 6.085, 13.663], [8.376, 9.32, 8.187], [4.713, 1.113, 11.445], [7.198, 2.655, 11.838], [3.107, 3.1, 7.333], [0.102, 6.146, 7.168], [7.594, 2.522, 5.774], [7.888, 10.376, 5.907], [7.014, 9.32, 12.553], [9.104, 5.886, 6.64], [1.35, 9.315, 8.369], [2.0, 1.84, 11.521], [9.649, 10.012, 12.728], [0.801, 5.673, 11.144], [2.081, 4.222, 7.868], [1.308, 1.248, 7.644], [0.946, 4.78, 6.861], [2.177, 1.953, 5.26], [2.285, 3.398, 11.501], [8.712, 1.345, 7.967], [6.566, 9.617, 11.062], [7.343, 9.203, 6.907], [6.665, 4.953, 6.366], [5.96, 1.663, 12.331], [1.139, 9.95, 5.78], [4.964, 10.023, 11.157], [3.935, 5.619, 9.584], [8.544, 0.18, 9.091], [5.803, 9.532, 7.299], [6.145, 2.661, 7.837], [0.892, 7.412, 6.519], [7.179, 6.339, 8.525], [6.988, 3.948, 12.767], [1.144, 3.962, 9.184], [9.763, 0.775, 11.793], [2.012, 0.276, 8.755], [4.918, 3.121, 5.522], [3.313, 5.68, 11.101], [10.025, 1.533, 5.678], [1.873, 0.983, 10.168], [0.676, 8.244, 15.01], [5.019, 4.431, 9.48], [3.613, 2.255, 6.033], [4.836, 6.964, 9.567], [0.607, 1.579, 12.272], [2.173, 9.509, 22.891], [9.179, 7.838, 24.022], [0.44, 5.401, 22.413], [0.382, 6.224, 20.533], [9.166, 2.486, 21.775], [9.211, 8.272, 17.051], [9.189, 4.412, 22.919], [1.972, 2.89, 18.041], [5.668, 7.618, 20.217], [7.43, 6.593, 24.149], [4.085, 0.278, 17.488], [7.432, 6.134, 20.465], [5.678, 1.445, 23.596], [7.492, 8.857, 20.553], [9.342, 4.396, 18.891], [5.699, 9.423, 18.946], [2.279, 1.725, 19.736], [5.665, 1.429, 19.887], [3.92, 0.11, 23.428], [7.422, 0.109, 23.44], [5.677, 7.846, 24.015], [3.982, 6.313, 20.419], [3.96, 3.494, 21.371], [1.845, 7.11, 18.512], [2.158, 9.706, 19.175], [3.932, 9.032, 24.732], [2.182, 8.74, 14.852], [9.18, 1.442, 23.612], [0.48, 0.237, 19.595], [7.319, 0.235, 19.621], [3.968, 0.134, 19.594], [3.94, 5.404, 22.412], [2.021, 4.468, 19.143], [2.179, 1.446, 23.594], [7.427, 3.473, 21.357], [2.168, 6.939, 22.215], [7.629, 5.44, 18.489], [3.855, 0.936, 21.604], [4.004, 8.845, 20.621], [9.383, 9.555, 18.631], [2.208, 2.521, 21.789], [5.69, 4.418, 22.908], [0.395, 8.898, 20.702], [0.419, 0.108, 23.439], [5.67, 6.938, 22.209], [3.93, 6.591, 24.152], [0.648, 1.332, 17.723], [0.425, 9.028, 24.74], [9.106, 1.454, 19.775], [6.604, 6.634, 15.414], [7.419, 9.03, 24.74], [5.68, 0.34, 15.213], [2.189, 4.416, 22.91], [0.43, 6.587, 24.158], [7.452, 0.948, 21.631], [7.445, 5.402, 22.411], [0.421, 3.458, 21.392], [8.287, 6.174, 16.533], [1.839, 5.116, 13.483], [5.679, 9.51, 22.88], [5.69, 9.683, 16.841], [6.051, 6.782, 18.393], [0.476, 5.579, 18.561], [9.235, 7.867, 20.443], [5.68, 2.47, 21.775], [2.176, 7.841, 24.02], [7.541, 8.718, 16.069], [8.101, 2.218, 15.392], [0.468, 0.939, 21.564], [9.183, 6.934, 22.214], [9.173, 9.505, 22.894], [2.22, 7.841, 20.301], [9.433, 7.642, 11.56], [5.702, 6.285, 13.514], [9.012, 2.46, 17.528], [0.147, 7.393, 13.757], [10.205, 9.452, 15.604], [0.618, 4.163, 16.884], [9.273, 6.978, 18.64], [2.29, 0.576, 15.695], [3.465, 3.006, 16.83], [6.941, 3.662, 18.011], [4.116, 8.208, 13.304], [7.968, 0.135, 14.435], [10.298, 5.301, 14.785], [5.081, 7.937, 15.845], [3.838, 5.83, 17.526], [5.79, 2.634, 16.305], [5.76, 5.016, 15.944], [0.336, 7.132, 16.249]]}, "structure_after_r2SCAN": {"cell_angstrom": [10.5, 10.5, 30.0], "elements": "Si O Si O O O O Si Si Si O Si Si O O O O O Si O O O Si Si O O Si O O Si Si O Si O O O O O Si O O Si O O O O O Si Si O O O O Si Si O O O O O O Si Si O O O O Si O Si O O O Hf Hf O Hf Hf O Hf Hf O O O O O O O O O Hf Hf Hf O O O O O O O Hf Hf Hf Hf O O O O Hf O O O Hf O O Hf O O O O O Hf O O O O O Hf O O O O Hf O Hf Hf Hf Hf O O O O O Hf Ba O Nd O O O O Ba O O Ba Nd Nd O Ba Nd O O", "tags": "111110010000110110011101010101100001001110000101001011000001110010111011222111211211211111222111121211121212111112122212112122121112111112111221111111111111111111", "positions_angstrom": [[6.459, 6.838, 9.84], [9.768, 0.271, 10.166], [2.145, 4.936, 11.84], [3.314, 1.19, 12.279], [7.225, 0.281, 10.046], [4.228, 0.771, 6.207], [3.615, 0.023, 8.561], [0.024, 5.034, 9.777], [8.544, 1.323, 6.323], [1.654, 8.799, 6.827], [7.317, 7.693, 6.304], [6.32, 3.353, 6.359], [7.14, 5.528, 12.663], [7.037, 2.954, 10.281], [10.498, 6.438, 8.748], [6.884, 5.982, 11.125], [9.116, 4.587, 10.196], [3.289, 8.769, 6.658], [4.272, 9.977, 7.176], [6.895, 8.328, 10.2], [8.549, 1.699, 12.129], [7.63, 0.521, 17.298], [1.027, 1.058, 6.038], [5.716, 2.952, 9.378], [3.034, 5.487, 8.224], [4.695, 1.877, 10.072], [7.544, 6.204, 6.947], [8.423, 6.117, 13.463], [8.376, 9.32, 8.187], [4.758, 1.104, 11.497], [7.257, 2.624, 11.834], [3.107, 3.1, 7.333], [0.102, 6.146, 7.168], [7.594, 2.522, 5.774], [7.888, 10.376, 5.907], [7.399, 9.409, 12.48], [9.104, 5.886, 6.64], [1.35, 9.315, 8.369], [2.067, 1.907, 11.45], [10.042, 10.103, 12.694], [0.819, 5.576, 11.134], [2.081, 4.222, 7.868], [1.308, 1.248, 7.644], [0.946, 4.78, 6.861], [2.177, 1.953, 5.26], [2.519, 3.426, 11.334], [8.712, 1.345, 7.967], [6.681, 9.644, 11.104], [7.343, 9.203, 6.907], [6.665, 4.953, 6.366], [5.951, 1.766, 12.359], [1.139, 9.95, 5.78], [5.08, 10.008, 11.33], [3.973, 5.62, 9.55], [8.544, 0.18, 9.091], [5.803, 9.532, 7.299], [6.145, 2.661, 7.837], [0.892, 7.412, 6.519], [7.179, 6.339, 8.525], [7.241, 3.924, 12.747], [1.132, 3.932, 9.157], [9.878, 0.836, 11.735], [2.012, 0.276, 8.755], [4.918, 3.121, 5.522], [3.335, 5.781, 11.051], [10.025, 1.533, 5.678], [1.892, 0.938, 10.181], [0.963, 8.229, 14.808], [4.984, 4.376, 9.492], [3.613, 2.255, 6.033], [4.875, 6.958, 9.51], [0.596, 1.881, 12.09], [2.634, 9.334, 22.593], [9.64, 7.662, 23.723], [0.9, 5.226, 22.115], [0.841, 6.091, 20.242], [9.629, 2.324, 21.493], [9.536, 8.154, 16.845], [9.649, 4.236, 22.62], [2.375, 2.745, 17.755], [6.126, 7.474, 19.922], [7.89, 6.417, 23.851], [4.492, 0.219, 17.254], [7.844, 5.964, 20.166], [6.138, 1.27, 23.298], [7.923, 8.7, 20.278], [9.79, 4.27, 18.621], [6.137, 9.304, 18.665], [2.708, 1.593, 19.444], [6.12, 1.286, 19.602], [4.381, -0.065, 23.13], [7.882, -0.066, 23.142], [6.137, 7.671, 23.717], [4.473, 6.144, 20.094], [4.418, 3.332, 21.072], [2.306, 6.974, 18.231], [2.612, 9.566, 18.926], [4.392, 8.857, 24.433], [2.442, 8.776, 14.615], [9.64, 1.266, 23.313], [0.931, 0.101, 19.305], [7.783, 0.089, 19.333], [4.41, 0.001, 19.341], [4.4, 5.229, 22.113], [2.428, 4.319, 18.853], [2.639, 1.27, 23.295], [7.89, 3.31, 21.072], [2.629, 6.763, 21.916], [8.071, 5.275, 18.233], [4.298, 0.784, 21.314], [4.466, 8.683, 20.343], [9.766, 9.422, 18.409], [2.662, 2.359, 21.508], [6.15, 4.243, 22.61], [0.844, 8.764, 20.421], [0.879, -0.068, 23.14], [6.131, 6.762, 21.911], [4.39, 6.415, 23.854], [1.074, 1.182, 17.413], [0.886, 8.852, 24.442], [9.567, 1.327, 19.485], [6.893, 6.565, 15.343], [7.88, 8.855, 24.442], [6.065, 0.312, 15.024], [2.649, 4.24, 22.612], [0.89, 6.411, 23.86], [7.917, 0.784, 21.332], [7.905, 5.227, 22.113], [0.88, 3.305, 21.095], [8.72, 6.072, 16.265], [2.051, 5.055, 13.409], [6.139, 9.335, 22.581], [6.041, 9.575, 16.598], [6.559, 6.705, 18.032], [0.914, 5.468, 18.28], [9.688, 7.737, 20.185], [6.144, 2.31, 21.489], [2.636, 7.666, 23.722], [7.848, 8.588, 15.863], [8.523, 2.199, 15.222], [0.925, 0.786, 21.27], [9.643, 6.759, 21.915], [9.634, 9.33, 22.596], [2.661, 7.709, 20.022], [9.574, 7.767, 11.535], [5.933, 6.177, 13.501], [9.481, 2.358, 17.32], [0.445, 7.372, 13.551], [10.438, 9.381, 15.405], [0.981, 4.048, 16.595], [9.702, 6.838, 18.39], [2.904, 0.611, 15.298], [3.888, 2.893, 16.57], [7.404, 3.474, 17.874], [4.122, 7.797, 13.103], [8.366, 0.079, 14.433], [10.501, 5.293, 14.658], [5.335, 7.857, 15.674], [4.287, 5.605, 17.396], [6.252, 2.493, 16.206], [6.231, 4.848, 15.833], [0.702, 7.091, 16.028]]}, "notes_on_the_results": {"known_limit": "Where our DFT code holds a lanthanide's 4f shell in the core, it uses pslibrary's PAW files with an added f projector. That projector was set by agreement with VASP, so a repeat in VASP isn't wholly independent. "}, "run_times": ["melt and quench of 2 cells with the learned potential PET-MAD, 64 runs (162 atoms): 2,136 to 4,537 s each on 4 vCPUs (AMD EPYC, Intel Xeon).", "r²SCAN relaxation in our DFT code, 128 runs (162 atoms): 134 to 1,223 s each on 16 vCPUs (AMD EPYC, Intel Xeon).", "HSE06 single point in our DFT code, 4 runs (162 atoms): 414 to 756 s each on 16 vCPUs (AMD EPYC, Intel Xeon)."]}